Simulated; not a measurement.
{"formula": "LaMnN3", "space_group": "P-1", "property": "magnetic ground state among collinear orders", "method": {"name": "r²SCAN", "program": "dft", "known_error": "On insulators without a U in our tests, it told rightly whether a magnet has a net moment or is an antiferromagnet in 124 of 135, missed measured ordered moments by 0.4 μB on average, and gave an order to 9 of 22 that really have none. Its competing phases and elements may have used any of our builds. Put on one zero, their energies agreed within 0.13 meV per atom in nine of ten, but about one magnetic run in fifty ended in another state."}, "notes": ["The moments are spins alone, and a site's is that within a sphere whose radius is about 0.4 of its atom's shortest bond.", "A label such as N2 counts that element's sites, in the structure's order."], "caution": "Some of these results are doubtful; see the notes after them.", "values": {"magnetic_order": "antiferromagnetic", "kind_of_order_is_decided_in_this_method": true, "net_moment_μB_per_formula_unit": 0.0, "site_moments_μB": {"Mn": [2.51, -2.51], "N2": [0.13, -0.13], "N3": [0.14, -0.14]}, "list_of_orders": [{"order": "the ground state's order (spins opposed in all of the Mn–Mn pairs at 2.45 Å, all at 3.94 Å, all at 4.90 Å and all at 5.03 Å)", "energy_meV_per_magnetic_atom": -418}, {"order": "spins opposed in all of the Mn–Mn pairs at 2.45 Å, all at 3.94 Å, all at 4.90 Å and half at 5.03 Å", "energy_meV_per_magnetic_atom": -404}, {"order": "spins opposed in all of the Mn–Mn pairs at 2.45 Å, all at 3.94 Å, none at 4.90 Å and half at 5.03 Å", "energy_meV_per_magnetic_atom": -403}, {"order": "spins opposed in all of the Mn–Mn pairs at 2.45 Å, all at 3.94 Å, none at 4.90 Å and none at 5.03 Å", "energy_meV_per_magnetic_atom": -394}, {"order": "parallel spins", "energy_meV_per_magnetic_atom": 0}]}, "structure": {"cell": {"a": 4.108, "b": 5.544, "c": 6.421, "alpha": 72.47, "beta": 81, "gamma": 78.07}, "sites": [["La", "2i", 0.2635, 0.3275, 0.2523], ["Mn", "2i", 0.1232, 0.1096, 0.8181], ["N", "2i", 0.1499, 0.7474, 0.9539], ["N", "2i", 0.2044, 0.7685, 0.4028], ["N", "2i", 0.5043, 0.794, 0.3434]], "relaxed_in": "r²SCAN", "starting_structure": "a calculated one from the Alexandria database"}, "ground_state": {"method": "r²SCAN", "program": "dft", "energy_above_hull_meV_per_atom": 59}, "notes_on_the_results": {"notes": ["By their coarse meshes of k-points, the list's energies can be several meV off.", "The crystal's relaxation moved far from the starting structure.", "Spins are opposed in all of the Mn–Mn pairs at 2.45 Å. The spins form alternating (001) layers, 2.2 to 3.9 Å apart.", "This is the lowest state found from 37 collinear starts. The list's distances and energies, per Mn, are from rougher runs with fewer k-points, on one structure close to the final one. With the two compared states relaxed and with the full k-points, this state lies 296 meV per Mn below parallel spins. The list leaves out further states, from +17.2 up. In the list, the state at 0 is a metal.", "Parallel spins gain 426 meV per Mn over the state without moments, to which they first led, when they are relaxed from the opposed order's symmetrised structure and larger moments. That shifts atoms by up to 0.92 Å, and the gain includes any tilts or other moves that come with it. The comparison of the orders is with that state.", "Without a U, the gap in r²SCAN of a compound with moments on an open d shell can be several times too narrow."]}}